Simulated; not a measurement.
{"formula": "C8H6F3N5O2", "space_group": "P-1", "property": "Bader charges", "method": {"name": "r²SCAN+rVV10, with Bader's analysis of the density", "program": "our DFT code", "known_error": "In our tests on over 100 crystals, our DFT code's and VASP's mean charges of an element differed by 0.01 e in the median, and by about 0.3 e at most, in perchlorates, where our DFT code's match a calculation with all the electrons."}, "notes": ["Sites are numbered by element in the order of the structure's list, and are given only where an element's atoms differ by 0.05 e or more.", "A Bader charge is not an oxidation state: in a salt it's usually smaller, and in an alloy it also counts how the atoms share the space.", "Our own script averages the atoms' charges, and gives any maximum of the density on a bond between two like atoms of a non-metal or metalloid to those atoms.", "The remaining notes are on the crystal's structure and ground state.", "In a crystal of molecules, the gap in r²SCAN+rVV10 was typically 35 to 45% narrower than by G₀W₀ in our tests."], "structure": {"cell": {"a": 4.588, "b": 9.172, "c": 11.75, "alpha": 92.4, "beta": 100.97, "gamma": 93.25}, "sites": [["C", "2i", 0.0133, 0.3325, 0.1576], ["C", "2i", 0.09, 0.1897, 0.3249], ["C", "2i", 0.1811, 0.3045, 0.2649], ["C", "2i", 0.2421, 0.7567, 0.8889], ["C", "2i", 0.3539, 0.6921, 0.4097], ["C", "2i", 0.3233, 0.8707, 0.8249], ["C", "2i", 0.4426, 0.8333, 0.3531], ["C", "2i", 0.4263, 0.7293, 0.9998], ["H", "2i", 0.079, 0.4238, 0.1101], ["H", "2i", 0.0306, 0.2261, 0.8013], ["H", "2i", 0.2019, 0.1608, 0.4099], ["H", "2i", 0.2269, 0.9787, 0.6716], ["H", "2i", 0.379, 0.3726, 0.3024], ["H", "2i", 0.5189, 0.9444, 0.8529], ["O", "2i", 0.2728, 0.8696, 0.2644], ["O", "2i", 0.3171, 0.1034, 0.5955], ["N", "2i", 0.1582, 0.8927, 0.7214], ["N", "2i", 0.2294, 0.2616, 0.8589], ["N", "2i", 0.3185, 0.1944, 0.955], ["N", "2i", 0.3668, 0.6207, 0.0678], ["N", "2i", 0.4118, 0.3719, 0.8428], ["F", "2i", 0.1203, 0.6153, 0.3446], ["F", "2i", 0.2814, 0.7254, 0.5136], ["F", "2i", 0.419, 0.3951, 0.5706]], "relaxed_in": "r²SCAN+rVV10", "starting_structure": "a measured one from the Crystallography Open Database"}, "values": {"mean_charges_e": {"C": 0.73, "H": 0.29, "O": -1.25, "N": -0.61, "F": -0.68}, "charges_of_unlike_sites_e": {"C1": -0.01, "C2": 0.49, "C3": 0.03, "C4": 0.05, "C5": 1.86, "C6": 0.53, "C7": 1.85, "C8": 1.03, "H1": 0.16, "H2": 0.58, "H3": 0.18, "H4": 0.57, "H5": 0.12, "H6": 0.16, "N1": -1.38, "N2": -0.32, "N3": -0.66, "N4": -0.63, "N5": -0.06}, "mean_basin_volumes_Å3": {"C": 8.2, "H": 4.3, "O": 17.3, "N": 13.4, "F": 14.5}}, "ground_state": {"method": "r²SCAN+rVV10", "program": "our DFT code", "energy_above_hull_meV_per_atom": 286, "magnetic_order": "none"}, "notes_on_the_results": {"notes": ["The basins leave out 2% of the cell, where the density is under 0.001 electrons per bohr³.", "The remaining notes are on the crystal's structure and ground state.", "Its volume ends 10% smaller than in the measured structure from which it began. The calculation leaves out thermal and zero-point expansion."]}, "run_times": {"this_property": ["Our DFT code, r²SCAN+rVV10 single point with Bader charges (48 atoms, 84 k-points): 31 s on 16 vCPUs (AMD EPYC)."]}}